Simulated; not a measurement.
{"property": "hyperfine couplings of a paramagnetic defect, as ESR and ENDOR would see them", "host": "SiGe, ordered as zinc blende (the real alloy is random)", "formula": "SiGe", "defect": "an interstitial Fe", "symbol": "Fe_i", "charge": 0, "spin_S": "1", "method": "Every coupling is calculated by DFT, and not measured, in the plane-wave PAW program VASP 6.6.1 (a patched build), with the tensors as in Szász, Hornos, Marsman and Gali (Phys. Rev. B 88, 075202). Each is under its method's name: the screened hybrid HSE06; DD-PBE0, an unscreened hybrid with a share of 1/ε∞ = 0.081 of exact exchange (with ε∞ from HSE06 in our DFT code); the meta-GGA r²SCAN; or the GGA PBEsol. With less exact exchange a trapped carrier tends to spread further. The cell has 216 sites, on r²SCAN's lattice from our DFT code, with the Γ point alone, a cutoff of 400 eV and the PAW files Fe_pv, Ge_GW and Si_GW. The starting structure and the spin came from an earlier search over sites, shapes and spins, in r²SCAN and HSE06 in our DFT code. HSE06 relaxed it at that spin, aiming at forces under 0.05 eV/Å. Each method was then made self-consistent at that one structure and spin, from HSE06's orbitals. To show the one k-point's error, which is probably smaller in the hybrids, PBEsol was also run on a 2×2×2 Monkhorst–Pack mesh. The contact term includes VASP's perturbative term for the core's polarisation at Fe, which VASP finds with a GGA's potential in every method. It leaves out the frozen core's polarisation at Ge and Si. No quadrupole coupling is given for Ge, as the field gradient there depends too much on the PAW file or on spin–orbit coupling. No zero-field splitting is given, since this method can't give one for spins on heavier atoms or on separate anions. The calculation is scalar-relativistic, with no spin–orbit coupling, and so has no g shift and no orbital term. It has no vibrations either. Nuclear spins, moments and abundances are from EasySpin's table, after Stone (IAEA INDC(NDS)-0658 and 0650).", "lab_check": "For transition-metal guests' own nuclei, the method missed its check against 28 measured couplings: HSE06's median error in a coupling's size was 39%, with 8 within 30%. DD-PBE0's was 39%, r²SCAN's 51% and PBEsol's 48%. Even the 16 d³ and d⁵ ions of V to Fe, which have little orbital moment, were all too small in size in HSE06, by 30 to 57%. The 5 d⁷ and d⁸ ions of Co, Ni and Cu, whose orbital term is left out, were all too large, by 15 to 216%. For nuclei other than transition-metal guests' own, the method passed its check against 73 measured couplings of 45 centres: HSE06's median error in a coupling's size was 7%, with 65 within 30%. DD-PBE0's was 7%, r²SCAN's 10% and PBEsol's 19%. HSE06's median error in 16 measured quadrupole couplings' sizes was 8%, and 58 of 71 centres had the point group of their source's model. Signs weren't checked, and many of the measured values were read from abstracts or from others' tables. Another 8 measured centres have no finished calculation.", "known_error": "In tests in HSE06 on a few centres, the largest coupling of the atom with the most spin changed by up to 7% in a cell twice as large (5 centres, in SiC, AlN, Si₃N₄ and HfO₂), by up to 3% with a higher cutoff and finer grids (9 centres), and by under 1% when relaxed further (10). In the first two of those tests, weaker couplings changed by up to 11% and 6%. All of those were at the Γ point. For five more centres in smaller cells of InGaZnO₄, In₂O₃ and ZnO, three of them at a mean-value point, the higher cutoff and finer grids changed none by over 4%. In narrower gaps the spin reaches further, and the errors are larger: for Se⁺ in Si, in PBEsol, 512 sites on a mesh changed the nearest Si's coupling by about 20%, and a weaker one by over a factor of two. Each PAW file was tested on a few small radicals or free ions, against all-electron X2C in PySCF in the same functional, with the coupling's operator by our own code. Each isotope below has VASP's error in a for the worst test with s-like spin, and for the worst with pure p or d spin, whose a comes from polarisation alone, where there was such a test. Those errors are percentages of the all-electron HSE06 value, and a positive one lies on the side away from zero. With p or d spin, much of r²SCAN's and PBEsol's difference from HSE06 in a is this error in the core's treatment, so b and the atoms' spins compare the functionals more fairly. The field gradients weren't tested in that way. Quadrupole couplings of B, Zn, Ga, Ge and In may be somewhat off. Searching 47 defects again, with three times the random moves, found a state that was over 0.1 eV lower at 5 of their 154 stable charges (3%), all in oxides.", "definitions": "Couplings are for H = S·A·I, with the state's whole spin S, and include the sign of the isotope's magnetic moment. The isotropic part a is the contact term. The axial part b is half of the dipolar principal value of largest size, so an axial tensor has a + 2b along its axis and a − b across it. At g = 2, 28.0 MHz splits a line by 1 mT. Vzz is the electric field gradient's principal value of largest size, and η is |Vxx − Vyy|/|Vzz|. In the methods other than HSE06, b and Vzz are from the principal values whose axes lie nearest to HSE06's. An atom's spin is the net spin, in electrons, of all the space that is nearer to it than to any other atom, so a vacancy's is shared among its neighbours. The parts by angular momentum are those within its PAW sphere, which misses much of a diffuse orbital and can take in some of a neighbour's. Places are in Å from the defect's middle. They and the axes are in the Cartesian frame of the primitive cell below. A small v is a vacancy.", "notes": ["Spin lies in the d shell of Fe. Except in high-spin d⁵ and octahedral d³, the missing orbital term can change its couplings by up to a factor of three, or even their sign."], "structure_in_HSE06": {"in_words": "One Fe lies between the sites, with 4 Si at 2.41 to 2.42 Å and 6 Ge at 2.80 to 2.81 Å.", "atoms_as_element_x_y_z_spin": ["Fe 0.00 0.00 0.00 2.33", "Si 1.39 -1.39 1.39 0.00", "Si -1.40 1.40 1.39 0.00", "Si -1.40 -1.39 -1.40 0.00", "Si 1.39 1.40 -1.40 0.00", "Ge 2.80 0.00 -0.01 -0.04", "Ge -0.01 0.01 2.80 -0.04", "Ge 0.00 -2.80 -0.01 -0.04", "Ge 0.00 2.81 0.00 -0.04", "Ge -2.81 0.00 0.00 -0.04", "Ge 0.00 0.00 -2.81 -0.04"]}, "spin_on_all_atoms_by_element": {"HSE06": {"Fe": 2.33, "Ge": -0.29, "Si": -0.04}, "DD-PBE0": {"Fe": 2.1, "Ge": -0.17, "Si": 0.07}, "r²SCAN": {"Fe": 2.17, "Ge": -0.21, "Si": 0.05}, "PBEsol": {"Fe": 1.96, "Ge": -0.09, "Si": 0.14}, "PBEsol on the mesh": {"Fe": 1.92, "Ge": -0.07, "Si": 0.15}}, "isotopes": {"⁵⁷Fe": {"I": "1/2", "γ/2π_MHz/T": 1.379, "natural_abundance_percent": 2.119, "tests_on_radicals": {"with pure d spin": {"all_electron_a_in_HSE06_MHz": -40.0, "VASP's_error_percent": {"HSE06": -3, "r²SCAN": 23, "PBEsol": 2}}}}, "²⁹Si": {"I": "1/2", "γ/2π_MHz/T": -8.465, "natural_abundance_percent": 4.6832, "tests_on_radicals": {"with s-like spin": {"all_electron_a_in_HSE06_MHz": -416, "VASP's_error_percent": {"HSE06": 1, "r²SCAN": -5, "PBEsol": 2}}, "with pure p spin": {"all_electron_a_in_HSE06_MHz": -145, "VASP's_error_percent": {"HSE06": 3, "r²SCAN": -15, "PBEsol": 8}}, "VASP's_error_in_b_in_HSE06_percent": -1}}, "⁷³Ge": {"I": "9/2", "γ/2π_MHz/T": -1.49, "Q_barn": -0.19, "natural_abundance_percent": 7.73, "tests_on_radicals": {"with s-like spin": {"all_electron_a_in_HSE06_MHz": -209, "VASP's_error_percent": {"HSE06": 1, "r²SCAN": -2, "PBEsol": 1}}, "with pure p spin": {"all_electron_a_in_HSE06_MHz": -60.2, "VASP's_error_percent": {"HSE06": -3, "r²SCAN": -14, "PBEsol": 0}}, "VASP's_error_in_b_in_HSE06_percent": 1}}}, "about_the_shells": "No symmetry was imposed on the runs. The approximate point group has those of the crystal's operations that keep the nearby atoms within 0.07 Å (0.2 Å in a flexible network, if its bonds match), and the main spins and their couplings within 15%, in HSE06 or on a mesh if one was run. Spins and tensors are averaged over it, since the supercell and its k-point often have less symmetry than the defect. Where they split like nuclei by more than that, the group found is too low. A shell is the nuclei of one element that lie about as far from the defect's middle and whose principal values match within about 5% of the largest, by symmetry or by chance. Its values are their mean, and its place, neighbours and axis are those of one of them. Only the defect's own atoms, those with the most spin and the most strongly coupled are given, and none that lies nearly as close to the defect's image in the next cell. The values are for one frozen structure, whose spin can be gathered on fewer atoms than ESR finds. A real centre that hops or tunnels between like distortions shows their average, and one on another of the host's sites may differ.", "approximate_point_group": "Td", "shells": [{"nucleus": "⁵⁷Fe", "count": 1, "role": "the defect's own and the one with the most spin in HSE06", "place_Å": "0.00 0.00 0.00", "neighbours": "4 Si at 2.41 to 2.42 Å and 6 Ge at 2.80 to 2.81 Å", "spin_on_each_atom": {"HSE06": 2.326, "DD-PBE0": 2.099, "r²SCAN": 2.166, "PBEsol": 1.956, "PBEsol on the mesh": 1.923}, "spin_in_its_sphere_in_HSE06": {"s": 0.011, "p": 0.009, "d": 2.3}, "isotropic_a_MHz": {"HSE06": -21.3, "DD-PBE0": -16.7, "r²SCAN": -13.6, "PBEsol": -14.9, "PBEsol on the mesh": -14.2}, "core's_part_of_a_in_HSE06_MHz": -37.8, "axial_b_MHz": {"HSE06": 0.0, "DD-PBE0": 0.0, "r²SCAN": 0.0, "PBEsol": 0.0, "PBEsol on the mesh": 0.0}, "principal_values_in_HSE06_MHz": [-21.3, -21.3, -21.3]}, {"nucleus": "²⁹Si", "count": 4, "place_Å": "-1.40 1.40 1.39", "from_the_nearest_atom_with_the_most_spin_Å": 2.42, "neighbours": "4 Ge at 2.40 to 2.42 Å and 1 Fe at 2.42 Å", "spin_on_each_atom": {"HSE06": 0.001, "DD-PBE0": 0.017, "r²SCAN": 0.017, "PBEsol": 0.027, "PBEsol on the mesh": 0.022}, "spin_in_its_sphere_in_HSE06": {"s": -0.001, "p": 0.009, "d": -0.006}, "isotropic_a_MHz": {"HSE06": 3.67, "DD-PBE0": 4.8, "r²SCAN": -0.82, "PBEsol": 5.75, "PBEsol on the mesh": 4.45}, "axial_b_MHz": {"HSE06": 1.91, "DD-PBE0": 1.69, "r²SCAN": 2.07, "PBEsol": 1.74, "PBEsol on the mesh": 1.56}, "principal_values_in_HSE06_MHz": [7.48, 1.77, 1.77], "axis_of_b_in_HSE06": "0.58 -0.58 -0.58"}, {"nucleus": "⁷³Ge", "count": 6, "place_Å": "0.00 -2.80 -0.01", "from_the_nearest_atom_with_the_most_spin_Å": 2.8, "neighbours": "4 Si at 2.39 to 2.42 Å and 1 Fe at 2.80 Å", "spin_on_each_atom": {"HSE06": -0.036, "DD-PBE0": -0.022, "r²SCAN": -0.028, "PBEsol": -0.012, "PBEsol on the mesh": -0.012}, "spin_in_its_sphere_in_HSE06": {"s": 0.002, "p": -0.017, "d": 0.001}, "isotropic_a_MHz": {"HSE06": -4.75, "DD-PBE0": -5.17, "r²SCAN": -4.57, "PBEsol": -5.17, "PBEsol on the mesh": -5.87}, "axial_b_MHz": {"HSE06": 0.49, "DD-PBE0": 0.33, "r²SCAN": 0.41, "PBEsol": 0.29, "PBEsol on the mesh": 0.26}, "principal_values_in_HSE06_MHz": [-5.34, -5.13, -3.76], "axis_of_b_in_HSE06": "0.71 0.00 0.71"}, {"nucleus": "⁷³Ge", "count": 4, "place_Å": "2.77 -2.77 2.77", "from_the_nearest_atom_with_the_most_spin_Å": 4.8, "neighbours": "4 Si at 2.40 Å", "spin_on_each_atom": {"HSE06": 0.0, "DD-PBE0": 0.0, "r²SCAN": -0.001, "PBEsol": 0.001, "PBEsol on the mesh": 0.0}, "spin_in_its_sphere_in_HSE06": {"s": -0.002, "p": 0.002}, "isotropic_a_MHz": {"HSE06": 4.44, "DD-PBE0": 3.6, "PBEsol": 3.42, "PBEsol on the mesh": 2.86}, "axial_b_MHz": {"HSE06": -0.12, "DD-PBE0": -0.09, "r²SCAN": -0.08, "PBEsol": -0.11, "PBEsol on the mesh": -0.07}, "principal_values_in_HSE06_MHz": [4.56, 4.56, 4.21], "axis_of_b_in_HSE06": "-0.58 0.58 -0.58"}, {"nucleus": "²⁹Si", "count": 12, "place_Å": "-4.17 -1.39 1.39", "from_the_nearest_atom_with_the_most_spin_Å": 4.61, "neighbours": "4 Ge at 2.39 to 2.40 Å", "spin_on_each_atom": {"HSE06": 0.001, "DD-PBE0": 0.003, "r²SCAN": 0.003, "PBEsol": 0.005, "PBEsol on the mesh": 0.005}, "spin_in_its_sphere_in_HSE06": {"s": 0.001, "p": 0.002, "d": -0.001}, "isotropic_a_MHz": {"PBEsol": -3.57, "PBEsol on the mesh": -5.57}, "axial_b_MHz": {"HSE06": -0.4, "DD-PBE0": -0.5, "r²SCAN": -0.49, "PBEsol": -0.61, "PBEsol on the mesh": -0.52}, "principal_values_in_HSE06_MHz": [-3.37, -2.25, -2.11], "axis_of_b_in_HSE06": "0.67 0.53 -0.53"}, {"nucleus": "²⁹Si", "count": 24, "place_Å": "-4.17 -6.93 1.38", "from_the_nearest_atom_with_the_most_spin_Å": 8.2, "neighbours": "4 Ge at 2.40 Å", "spin_on_each_atom": {"HSE06": -0.001, "DD-PBE0": -0.001, "r²SCAN": -0.001, "PBEsol": -0.001, "PBEsol on the mesh": 0.0}, "isotropic_a_MHz": {"HSE06": 1.02, "DD-PBE0": 0.88, "r²SCAN": 1.06, "PBEsol": 1.1, "PBEsol on the mesh": -0.12}, "axial_b_MHz": {"HSE06": -0.06, "DD-PBE0": -0.07, "r²SCAN": -0.08, "PBEsol": -0.1, "PBEsol on the mesh": -0.05}, "principal_values_in_HSE06_MHz": [1.12, 1.04, 0.9], "axis_of_b_in_HSE06": "0.24 0.97 0.01"}, {"nucleus": "²⁹Si", "count": 12, "place_Å": "6.93 1.39 -6.94", "from_the_nearest_atom_with_the_most_spin_Å": 9.9, "neighbours": "4 Ge at 2.40 Å", "spin_on_each_atom": {"HSE06": 0.0, "DD-PBE0": 0.0, "r²SCAN": 0.0, "PBEsol": 0.0, "PBEsol on the mesh": 0.0}, "isotropic_a_MHz": {"HSE06": 0.97, "DD-PBE0": 0.94, "r²SCAN": 1.11, "PBEsol": 1.25, "PBEsol on the mesh": 0.05}, "axial_b_MHz": {"HSE06": 0.06, "DD-PBE0": 0.07, "r²SCAN": 0.08, "PBEsol": 0.09, "PBEsol on the mesh": 0.04}, "principal_values_in_HSE06_MHz": [1.09, 0.93, 0.88], "axis_of_b_in_HSE06": "0.02 1.00 -0.02"}, {"nucleus": "²⁹Si", "count": 12, "place_Å": "-4.17 4.17 1.38", "from_the_nearest_atom_with_the_most_spin_Å": 6.05, "neighbours": "4 Ge at 2.40 Å", "spin_on_each_atom": {"HSE06": -0.001, "DD-PBE0": -0.001, "r²SCAN": -0.001, "PBEsol": 0.0, "PBEsol on the mesh": 0.0}, "isotropic_a_MHz": {"HSE06": 0.97, "DD-PBE0": 0.62, "r²SCAN": 0.66, "PBEsol": 0.62, "PBEsol on the mesh": 0.7}, "axial_b_MHz": {"HSE06": -0.02, "DD-PBE0": 0.0, "r²SCAN": 0.0, "PBEsol": 0.02, "PBEsol on the mesh": -0.08}, "principal_values_in_HSE06_MHz": [1.0, 0.97, 0.94]}], "agreement_between_methods": {"about": "Each is against HSE06. The overlap is 1 − Σ|s − s′|/Σ(|s| + |s′|) over all atoms, and is 1 where their spins are the same. The counts and the mean are over the shells above that have a principal value of 5 MHz or more in HSE06, and the mean is of the changes' sizes, in the principal value whose axis lies nearest to that of HSE06's largest.", "DD-PBE0": {"overlap_of_the_atoms'_spins": 0.91, "shells_with_the_same_sign_of_a": "3 of 3", "same_strongest_shell": true, "mean_change_in_the_largest_principal_value_percent": 11}, "r²SCAN": {"overlap_of_the_atoms'_spins": 0.94, "shells_with_the_same_sign_of_a": "2 of 3", "same_strongest_shell": true, "mean_change_in_the_largest_principal_value_percent": 32}, "PBEsol": {"overlap_of_the_atoms'_spins": 0.85, "shells_with_the_same_sign_of_a": "3 of 3", "same_strongest_shell": true, "mean_change_in_the_largest_principal_value_percent": 18}}, "host_crystal": {"space_group": "F-43m", "primitive_cell_Å": ["2.7734 -2.7734 0.0000", "-2.7734 0.0000 -2.7734", "2.7734 2.7734 0.0000"], "supercell_matrix": [[3, 6, 3], [3, 0, 3], [3, 0, -3]], "nearest_image_Å": 16.6}, "run_times": ["a rough start in PBEsol or PBEsol+U, an HSE06 relaxation, and the couplings in HSE06 and then in the three other methods, and in PBEsol on a mesh, in VASP (217 atoms): 8,951 s on 32 vCPUs (AMD EPYC)."]}